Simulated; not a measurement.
{"formula": "RbV2SbO8", "space_group": "Pnma", "property": "Mössbauer parameters", "of": {"nucleus": "121Sb"}, "method": {"name": "r²SCAN", "program": "dft", "known_error": "In our tests its isomer shifts missed 16 measured ones by 0.5 mm/s on average, and its quadrupole couplings missed 83 measured ones of various elements, three of them Sb's, by 10% in the median."}, "notes": ["The parameters are for atoms at rest. Velocities are for the γ ray of 37.13 keV. The coupling is eQVzz, for the ground level's tabulated quadrupole moment Q of −543 mb (Stone, IAEA, INDC(NDS)-0833, 2021).", "The isomer shift is against InSb, from the density at the nucleus by a straight line that is fitted to the measured shifts of 16 sites. In our tests that line put InSb itself at +0.47 mm/s, and not at zero. How well it ranks similar crystals hasn't been tested.", "Spin–orbit coupling is left out, which can move the gradients at and beside Sb. In our tests it moved some heavy elements' by next to nothing, and Bi's in Bi₂Se₃ by over half.", "The remaining notes are on the crystal's structure and ground state.", "In a chromate or an alkali metal's vanadate, the gap in r²SCAN can be too wide, as four were by 15 to 23% in our tests."], "structure": {"cell": {"a": 14.912, "b": 5.563, "c": 8.754}, "sites": [["Rb", "4c", 0.1118, 0.25, 0.0511], ["V", "4c", 0.2164, 0.25, 0.4823], ["V", "4c", 0.4784, 0.25, 0.7952], ["Sb", "4c", 0.3752, 0.25, 0.1734], ["O", "4c", 0.1315, 0.25, 0.3718], ["O", "4c", 0.3156, 0.25, 0.3744], ["O", "4c", 0.3945, 0.25, 0.6801], ["O", "4c", 0.4448, 0.25, 0.9827], ["O", "8d", 0.0437, 0.5022, 0.7561], ["O", "8d", 0.2105, 0.508, 0.5978]], "relaxed_in": "r²SCAN", "starting_structure": "a measured one from the Crystallography Open Database"}, "values": {"sites": {"Sb": {"isomer_shift_mm_per_s": 9.01, "quadrupole_coupling_mm_per_s": -0.65, "Vzz_1e21_V_per_m2": 1.49, "asymmetry": 0.42, "Vzz_axis": "towards a neighbouring O"}}}, "ground_state": {"method": "r²SCAN", "program": "dft", "energy_above_hull_meV_per_atom": 0, "magnetic_order": "none"}, "notes_on_the_results": {"notes": ["By Löwdin's projections, Sb's valence shell holds 0.94 s and 1.71 p electrons, of which the p orbital along the axis of Vzz holds 0.57 electrons, and the two across it 0.57 each on average. These counts move charge from anions to cations, so they compare only between sites with like neighbours, and to about 0.03 electron. In our tests an imbalance of under 0.2 electron followed the gradient poorly. In a few test crystals an s electron was worth about −19 mm/s of shift, and a p electron +1."]}, "run_times": {"this_property": ["r²SCAN single point with electric field gradients (48 atoms, 60 k-points): 28 s on 16 vCPUs (AMD EPYC).", "r²SCAN single point (48 atoms, 60 k-points): 39 s on 16 vCPUs (AMD EPYC).", "Together these used 18 vCPU-minutes."]}}